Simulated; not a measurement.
{"formula": "Hg2PuCl8", "space_group": "P-1", "property": "magnetic ground state among collinear orders", "method": {"name": "r²SCAN+rVV10", "program": "dft", "known_error": "On compounds of Ce, Yb and the actinides in our tests, it told rightly whether a magnet has a net moment or is an antiferromagnet in 29 of 41, and gave moments to 30 of 43 that have no magnetic order."}, "notes": ["The moments are spins alone, and a site's is that within a sphere whose radius is about 0.4 of its atom's shortest bond.", "A label such as Cl1 counts that element's sites, in the structure's order.", "A partly filled 5f shell has several states in r²SCAN, and a calculation can end in one that is up to 0.1 eV per atom above the lowest, with another gap and another ranking of the magnetic orders.", "The moments on plutonium are the spins alone, without the orbital moment, which opposes the spin and is usually as large or larger. The real moments on plutonium, and their order, may be quite different, or they may vanish.", "r²SCAN puts the filled 5f levels of plutonium too high and the empty ones too low, so the real gap may be much wider than r²SCAN's, as it was by 1.5 to 2 eV in our tests of three dioxides."], "caution": "Some of these results are doubtful; see the notes after them.", "values": {"magnetic_order": "ferromagnetic", "kind_of_order_is_decided_in_this_method": false, "net_moment_μB_per_formula_unit": 4.0, "magnetisation_T": 0.15, "site_moments_μB": {"Pu": 3.86, "Cl1": -0.03, "Cl2": -0.03}, "with_spin_orbit": {"sizes_of_spin_moments_μB": {"Pu": 3.67}, "net_spin_moment_μB_per_formula_unit": 3.86}, "without_it_on_the_same_k_points": {"sizes_of_spin_moments_μB": {"Pu": 3.86}, "net_spin_moment_μB_per_formula_unit": 4.0}, "list_of_orders": [{"order": "parallel spins", "energy_meV_per_magnetic_atom": 0}, {"order": "spins opposed in none of the Pu–Pu pairs at 6.62 Å, none at 7.00 Å and all at 7.41 Å", "energy_meV_per_magnetic_atom": 0.1}, {"order": "spins opposed in all of the Pu–Pu pairs at 6.62 Å, all at 7.00 Å and all at 7.41 Å", "energy_meV_per_magnetic_atom": 0.1}, {"order": "spins opposed in all of the Pu–Pu pairs at 6.62 Å, all at 7.00 Å and none at 7.41 Å", "energy_meV_per_magnetic_atom": 0.2}]}, "structure": {"cell": {"a": 7, "b": 6.619, "c": 7.406, "alpha": 92.5, "beta": 99.06, "gamma": 116.08}, "sites": [["Hg", "2i", 0.5026, 0.218, 0.6569], ["Pu", "1a", 0, 0, 0], ["Cl", "2i", 0.2383, 0.2635, 0.2976], ["Cl", "2i", 0.2384, 0.795, 0.0143], ["Cl", "2i", 0.2434, 0.769, 0.5297], ["Cl", "2i", 0.2653, 0.309, 0.815]], "relaxed_in": "r²SCAN+rVV10", "starting_structure": "a calculated one from the Alexandria database"}, "ground_state": {"method": "r²SCAN+rVV10", "program": "dft", "energy_above_hull_meV_per_atom": 48}, "notes_on_the_results": {"notes": ["The values with spin–orbit coupling rest on a further run, with no atom moved and the spins started along c. All the others leave it out. A first run with the coupling lost most or all of the spin moments, or their order, so the values with it are from a repeat, which started from larger moments and ended lower in energy. A small change in an actinide's spin doesn't show that the coupling matters little.", "By their coarse meshes of k-points, the list's energies can be several meV off.", "The lowest orders that were compared lie within 1 meV per magnetic atom of each other, so in this method the crystal would order only below about 10 K, if at all, unless other pairs of spins couple more strongly.", "The magnetic order is undecided, since the lowest states are too close to rank with confidence. One of them has opposed spins and no net moment, and the values are for another.", "This is the lowest state found from 12 collinear starts. The list's distances and energies, per Pu, are from rougher runs with fewer k-points, on the structure relaxed from parallel spins. With the full k-points, and relaxed only where that promised a gain, the best other state lies 0.2 meV per Pu higher. In the rougher runs, an opposed order at +0.7 meV per Pu has a gap in r²SCAN+rVV10 that is 0.10 eV wider than parallel spins'. The list leaves out further states, from +0.3 up."]}}